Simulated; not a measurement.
{"formula": "Ca2NiPd3", "space_group": "R-3m", "property": "magnetic moments under pressure", "method": {"name": "r²SCAN, from cells of slightly less and more volume with the shape and atoms relaxed, at 0 K", "program": "dft", "known_error": "In our tests of r²SCAN on three strongly magnetic metals, the net moment's fall with pressure was within 12% of the measured one in two of them, but three times too small in YFe₂, and in 29 crystals whose d ln m/d ln V was 1 or more, another meta-GGA found no magnetic order in half, and typically differed by a factor of two in the rest."}, "caution": "The crystal's structure or ground state is in some doubt; see the notes after the results.", "values": {"log_moment_slope_with_log_volume": 6.65, "hydrostatic_bulk_modulus_GPa": 103}, "structure": {"cell": {"a": 5.444, "c": 12.503}, "sites": [["Ca", "6c", 0, 0, 0.3727], ["Ni", "3a", 0, 0, 0], ["Pd", "9d", 0.5, 0, 0.5]], "relaxed_in": "r²SCAN", "starting_structure": "a guess, made by putting other elements into another crystal's structure, and relaxing or resizing it with learned potentials"}, "ground_state": {"method": "r²SCAN", "program": "dft", "energy_above_hull_meV_per_atom": 5, "magnetic_order": "ferromagnetic", "kind_of_order_is_decided_in_this_method": false}, "notes_on_the_results": {"notes": ["With 2% less and more volume (steps of 0.02 in ln V), and the shape and atoms relaxed, in the same magnetic order, the pressure changes by +2.16 and −1.96 GPa, which is a bulk modulus of 103 GPa. Each 1% of volume changes a by 0.33% and c by 0.34%.", "The integral of the spin density's size, which is 0.07 μB per atom, changes by −13.56% when squeezed and by +13.04% when stretched, so d ln m/d ln V is 6.65. The net moment changes by −0.039 and +0.037 μB per formula unit.", "The remaining notes are on the crystal's structure and ground state.", "The magnetic order is undecided, since the lowest states are too close to rank with confidence. DFT often gives a metal weak moments that the real one lacks, so this one's may not be real."]}, "run_times": {"this_property": ["r²SCAN relaxation in a fixed cell, 7 runs (12 atoms, 500 k-points, spin-polarised): from 32 s (1 step) to 78 s (3 steps) on 16 vCPUs (AMD EPYC), summing to 6.4 min."]}}